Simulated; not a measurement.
{"material": "A free film of monoclinic (P2₁/c) Hf0.5Zr0.5O2 with (-101) faces, 6 layers of cations thick, at its crystal's own lattice, bare", "series": ["A free film of monoclinic (P2₁/c) Hf0.5Zr0.5O2 with (-101) faces, at its crystal's own lattice, bare. What changes is the thickness.", "A free film of a compound in the phase monoclinic (P2₁/c) with (-101) faces, 6 layers of cations thick, at its crystal's own lattice, bare. What changes is the compound.", "A free film of Hf0.5Zr0.5O2 with faces that come from the fluorite cube's {110}, 6 layers of cations thick, at its crystal's own lattice, bare. What changes is the phase and its face."], "method": "Plane-wave PAW DFT in VASP 6.6.1, with static nuclei and a 600 eV cutoff, on a neutral periodic film of Hf6Zr6O24 with 14 Å of vacuum and a dipole correction. It was cut from the crystal's r²SCAN+rVV10 structure (indexed on a cell of 5.107, 5.209 and 5.268 Å at 90.0°, 99.2° and 90.0°), with a face of 5.209 × 6.726 Å at 90.0°. Hf and Zr fill alternate planes, which cross the film. Energies are on a 2×1 k-mesh that is shifted off Γ. Levels are on a 2×2 one with Γ, which can miss a band's edge, and so are HSE06's energies, as differences from r²SCAN+rVV10's. One-shot HSE06 is HSE06's energy and levels on r²SCAN+rVV10's orbitals, without self-consistency. There is no vibrational energy, substrate or electrode. The learned potential PET-MAD, with an electrostatic term of ours, relaxed 454 arrangements of a face on 2 cuts between the layers of cations, with the inside held, and then 18 whole films. It also relaxed 12 starts made from the forms that like films take at another thickness or strain, in a smaller cell or in a like compound, or from its own with Hf and Zr exchanged. With steps from PET-MAD, r²SCAN+rVV10 relaxed 2 structures, and this is the lowest that keeps the phase. The others ended +0.06 eV from it. No larger cell was searched, and no other phase unless this film or a like one fell into it. Every atom was free, with no symmetry. The other functionals' values are single points on that structure and on its crystal's. By our own marks, a film keeps its phase if at most a twentieth of its middle layers' bonds break, as few are new, and as vectors they lie within 0.42 Å of the crystal's on average. A bond that moves by over 1.2 Å counts as broken.", "known_errors": ["r²SCAN+rVV10's bare surface energies, as means over Wulff shapes, against 17 measured on oxides, nearly all by calorimetry on powders: 28% off on average (our mark is 25%), and 7 are too large in size; the changes between them are 79% off (mark 50%), and 37 of 49 go the right way. This missed our marks. The measurements disagree too: monoclinic ZrO2 has 3.45 J/m² by its heat of solution (Radha et al., 2009), and 1.93 by that of adsorbing water (Drazin and Castro, 2015).", "r²SCAN+rVV10's shifts of the outer atoms, against 18 from diffraction on TiO2, Al2O3, MgO and ZnO: 64% off on average (our mark is 40%), and 12 are too large in size; 16 of 18 have the right sign. This missed our marks.", "The crystals' ionisation energies in HSE06, one-shot or self-consistent, against 9 from photoemission on oxides and GaN: 7% off on average (our mark is 10%), and 3 are too large in size; the changes between them are 71% off (mark 50%), and 24 of 27 go the right way. This missed our marks.", "A search with twice the effort, from another seed, found a lower form, by over 0.02 J/m², in 0 of 40 bare films that keep their phase. The largest gain was 0.00 J/m², or 0% of their mean surface energy.", "The records give the forms so found, but a film with no such start may have missed as much.", "In PBEsol, Quantum ESPRESSO's energies for each area differ from VASP's by 1.1% on average, in 82 of our bare films.", "On average over the 306 of our bare Hf0.5Zr0.5O2 films that had both, one-shot HSE06 differs from self-consistent HSE06 by 0.2% in the energy for each area, +0.05 eV (+0.6%) in the ionisation energy and +0.13 eV (+2.4%) in the gap."], "thickness_at_the_crystal's_density_nm": 1.18, "r²SCAN+rVV10_phase": "Of the 50 bonds that its middle has as cut, it has broken 0, and it has made 0 new. As vectors they lie 0.24 Å from the crystal's. The coordination there is 7.0. So it keeps its phase.", "energies": {"about": "The film's energy over that of its crystal, for the area of its two faces, so it's their mean.", "surface_energy_J_per_m2": {"r²SCAN+rVV10": 1.683, "r²SCAN": 1.487, "PBEsol": 1.356, "LDA": 1.525, "one-shot HSE06": 1.367, "HSE06": 1.363, "spread_as_percent_of_the_main_value": 19}, "the_compound's_usual_phase": "monoclinic (P2₁/c)", "the_film's_energy_over_that_phase's_crystal_meV_per_cation": {"r²SCAN+rVV10": 613.5, "r²SCAN": 541.8, "PBEsol": 494.3, "LDA": 555.9, "one-shot HSE06": 498.3, "HSE06": 496.7}}, "r²SCAN+rVV10_stress": {"about": "The film's stress beyond its crystal's, as the mean of its two faces. It's positive where a face would shrink, and x is along the cell's first axis.", "surface_stress_N_per_m": {"xx": -3.73, "yy": 1.47, "xy": -0.02}}, "levels_eV": {"the_top's_vacuum_over_the_bottom's": {"r²SCAN+rVV10": 0.0, "r²SCAN": 0.0, "PBEsol": 0.0, "LDA": 0.0, "HSE06": 0.0}, "about_the_edges": "Against the vacuum beside each face. The film's own edges are its last filled and first empty levels, wherever in the film they lie. The crystal's edges are those of the bulk, placed by the mean potential at the middle layers' cations, so they leave out surface states and confinement.", "the_film's_own_edges": {"r²SCAN+rVV10": {"top": {"ionisation_energy": 6.79, "electron_affinity": 2.2}, "bottom": {"ionisation_energy": 6.79, "electron_affinity": 2.2}, "gap": 4.59}, "one-shot HSE06": {"top": {"ionisation_energy": 7.55, "electron_affinity": 1.72}, "bottom": {"ionisation_energy": 7.54, "electron_affinity": 1.72}, "gap": 5.82}, "HSE06": {"top": {"ionisation_energy": 7.49, "electron_affinity": 1.77}, "bottom": {"ionisation_energy": 7.49, "electron_affinity": 1.77}, "gap": 5.72}}, "the_crystal's_edges": {"r²SCAN+rVV10": {"top": {"ionisation_energy": 6.79, "electron_affinity": 2.53}, "bottom": {"ionisation_energy": 6.79, "electron_affinity": 2.53}, "gap": 4.27}, "one-shot HSE06": {"top": {"ionisation_energy": 7.53, "electron_affinity": 2.08}, "bottom": {"ionisation_energy": 7.53, "electron_affinity": 2.08}, "gap": 5.45}, "HSE06": {"top": {"ionisation_energy": 7.46, "electron_affinity": 2.11}, "bottom": {"ionisation_energy": 7.46, "electron_affinity": 2.11}, "gap": 5.35}}}, "r²SCAN+rVV10_structure": {"about": "Coordinations are Hoppe's effective ones, with their weighted bond lengths. An anion's charge is Bader's, with its hydrogens'. A face's anions are those down to 1.2 Å under its outer layer of cations.", "space_group_within_0.05_A": "P2_1", "its_cut_leaves_two_like_faces": true, "the_crystal": {"coordination": 6.7, "bond_A": 2.134, "bader_charge_e": 2.66, "anions": ["4 O on 3 cations at 2.09 Å, -1.31 e", "4 O on 4 cations at 2.20 Å, -1.36 e"]}, "layers_of_cations_from_the_top": {"coordination": [4.8, 6.8, 7.0, 7.0, 6.8, 4.8], "bond_A": [2.038, 2.13, 2.156, 2.156, 2.13, 2.038], "bader_charge_e": [2.58, 2.64, 2.66, 2.66, 2.64, 2.58]}, "spacings_between_them_A": [1.733, 1.811, 2.048, 1.812, 1.732], "their_changes_from_the_crystal's_percent": [-12.4, -8.1, 3.5, -8.1, -12.4], "each_face's_anions_and_any_foreign_ones_inside": {"top": ["1 O on 2 cations at 2.00 Å, -1.28 e", "3 O on 3 cations at 2.10 Å, -1.30 e"], "bottom": ["1 O on 2 cations at 2.00 Å, -1.28 e", "3 O on 3 cations at 2.10 Å, -1.30 e"]}, "cell_A": [[5.209, 0.0, 0.0], [0.0, 6.726, 0.0], [0.0, 0.0, 25.2]], "fractional_positions": {"O": "0.4820 0.1077 0.7216; 0.7404 0.6433 0.6971; 0.2658 0.5981 0.6856; 0.8907 0.3220 0.6553; 0.7702 0.9194 0.6223; 0.4001 0.2460 0.6190; 0.2448 0.8715 0.6128; 0.6142 0.5991 0.5854; 0.0910 0.4501 0.5659; 0.7411 0.1594 0.5416; 0.2510 0.0947 0.5279; 0.8614 0.8322 0.5023; 0.3614 0.6891 0.4977; 0.7508 0.4264 0.4721; 0.2412 0.3616 0.4584; 0.5910 0.0709 0.4340; 0.1141 0.9218 0.4146; 0.7446 0.6495 0.3872; 0.9004 0.2751 0.3810; 0.2701 0.6016 0.3777; 0.3906 0.1991 0.3446; 0.7658 0.9229 0.3144; 0.2403 0.8777 0.3029; 0.9814 0.4132 0.2784", "Hf": "0.5318 0.3657 0.6836; 0.0335 0.1448 0.5977; 0.5370 0.8803 0.5465; 0.0370 0.6407 0.4535; 0.5335 0.3761 0.4022; 0.0316 0.1553 0.3163", "Zr": "0.4923 0.8584 0.6789; 0.9774 0.6264 0.6272; 0.4565 0.3924 0.5348; 0.9565 0.1287 0.4652; 0.4772 0.8946 0.3727; 0.9922 0.6626 0.3211"}}, "run_times": ["a crystal's r²SCAN+rVV10 relaxation in VASP, with steps from PET-MAD, 5 runs (12 to 24 atoms): 246 to 776 s each on 16 vCPUs (AMD EPYC, Intel Xeon).", "a search of the faces with the learned potential PET-MAD, 2 runs (36 atoms): 180 to 277 s each on 16 vCPUs (AMD EPYC, Intel Xeon).", "a film's r²SCAN+rVV10 relaxation in VASP, with steps from PET-MAD, 2 runs (36 atoms): 605 to 974 s each on 16 vCPUs (AMD EPYC, Intel Xeon).", "relaxations with the learned potential PET-MAD (36 atoms): 64 s on 8 vCPUs (AMD EPYC).", "a film's single points in VASP, in r²SCAN+rVV10, r²SCAN, PBEsol and the LDA, with Bader's charges by critic2 (36 atoms): 314 s on 16 vCPUs (Intel Xeon).", "a film's one-shot HSE06 single point in VASP, after one in r²SCAN+rVV10 (36 atoms): 333 s on 16 vCPUs (AMD EPYC).", "a film's HSE06 single point in VASP, after one in r²SCAN+rVV10 (36 atoms): 2,308 s on 32 vCPUs (AMD EPYC).", "a crystal's single points in VASP, in r²SCAN+rVV10, r²SCAN, PBEsol and the LDA, with Bader's charges by critic2 (12 atoms): 119 s on 8 vCPUs (Intel Xeon).", "a crystal's one-shot HSE06 single point in VASP, after one in r²SCAN+rVV10, 2 runs (12 atoms): 100 to 210 s each on 8 vCPUs (AMD EPYC, Intel Xeon).", "a crystal's HSE06 single point in VASP, after one in r²SCAN+rVV10 (12 atoms): 904 s on 16 vCPUs (AMD EPYC).", "a crystal's single points in VASP, in r²SCAN+rVV10, r²SCAN, PBEsol and the LDA, with Bader's charges by critic2 (12 atoms): 322 s on 16 vCPUs (AMD EPYC).", "a crystal's HSE06 single point in VASP, after one in r²SCAN+rVV10 (12 atoms): 929 s on 32 vCPUs (AMD EPYC)."]}